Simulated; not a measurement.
{"formula": "PtGe", "space_group": "Pnma", "property": "surface energy and work function", "of": {"face": "(0 0 1)", "termination": "Ge, with Pt at 0.65 Å beneath it as cut"}, "method": {"name": "r²SCAN on a slab", "program": "dft", "known_error": "In our r²SCAN tests, work functions were 0.2 eV too low on average and up to 0.7 (37 faces of 16 crystals), and five elements' mean surface energies within 21% of measurement; compounds' are untested."}, "notes": ["The surface stress is rough: in our test on one face of a metal, it went from 0.8 to 1.9 N/m with the mesh and the thickness.", "The cut breaks 18.7 Pt–Ge (2.48 to 2.65 Å) and 9.3 Pt–Pt (3.01 Å) bonds per nm², for the two new faces together.", "The slab is bare and stoichiometric. A learned potential (PET-OMat) chose its cut and starting positions, from which r²SCAN relaxed it. A reconstruction may have been missed, and no other thickness was tried.", "The values leave out spin–orbit coupling."], "structure": {"cell": {"a": 5.768, "b": 3.715, "c": 6.128}, "sites": [["Pt", "4c", 0.0031, 0.25, 0.1933], ["Ge", "4c", 0.3133, 0.25, 0.9128]], "relaxed_in": "r²SCAN", "starting_structure": "a measured one from the Crystallography Open Database", "slab": {"atoms": 48, "thickness_A": 18.4, "surface_cell": {"a": 5.77, "b": 7.43, "gamma": 90.0}}}, "values": {"surface_energy_J_per_m2": 1.1, "work_function_eV": 4.76, "tensile_surface_stress_averaged_over_directions_N_per_m": 3.2, "outer_atoms_move_out_from_slab_middle_A": {"Ge": {"least": 0.09, "greatest": 0.21}}}, "ground_state": {"method": "r²SCAN", "program": "dft", "energy_above_hull_meV_per_atom": 0, "magnetic_order": "none"}, "notes_on_the_results": {"notes": ["Relaxing doubles the face's cell."]}, "run_times": {"this_property": ["The learned potential PET-OMat, screening and relaxations of candidate slabs, 3 runs (at most 112 atoms): from 38 s (1 face) to 3.0 min (14 faces) on 16 vCPUs, summing to 5.0 min.", "r²SCAN relaxation in a fixed cell, 3 runs (cell with vacuum): from 2.4 min (24 atoms, 50 k-points, 4 steps) to 23 min (48 atoms, 35 k-points, 6 steps) on 16 vCPUs (Intel Xeon), summing to 30 min.", "r²SCAN single point, 6 runs: from 28 s (8 atoms, 1,680 k-points) to 5.5 min (48 atoms, 80 k-points, cell with vacuum) on 16 vCPUs, summing to 10 min.", "Together these used 12 vCPU-hours.", "These runs were for 3 cuts of its faces together."]}}